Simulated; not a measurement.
{"formula": "CaB3O3(OH)5·4H2O", "space_group": "P2_1/c", "property": "the elastic constants, and the bulk, shear and Young's moduli", "method": {"name": "small strains, starting from the crystal as relaxed in PBEsol", "program": "our DFT code", "run_in": "PBEsol", "as_run": ["Our DFT code strained the relaxed crystal, in PBEsol."], "in_general": "The cell is strained slightly along each independent direction, its atoms are relaxed, and the elastic constants are read from the stresses, in the ground state's own method and magnetic order. The moduli are Hill's means for a dense polycrystal at 0 K. They say how a perfect crystal gives at first, and nothing of when it yields or breaks. Our DFT code, VASP or ABINIT gives the forces and stresses, and our own scripts fit the constants to them. Outside our DFT code they also relax the atoms, and they correct VASP's stress for its cutoff.", "caveats": ["The moduli of chains, molecules or separate atoms can depend strongly on how dispersion forces are treated. In our tests on seven such crystals, rVV10 multiplied r²SCAN's bulk modulus by 1.0 to 2.1, most in a noble gas and least in those with hydrogen bonds."]}, "notes": ["Our DFT code strained the relaxed crystal, in PBEsol.", "The moduli of chains, molecules or separate atoms can depend strongly on how dispersion forces are treated. In our tests on seven such crystals, rVV10 multiplied r²SCAN's bulk modulus by 1.0 to 2.1, most in a noble gas and least in those with hydrogen bonds."], "structure": {"cell": {"a": 8.156, "b": 11.949, "c": 10.465, "beta": 114.14}, "sites": [["Ca", "4e", 0.1696, 0.1292, 0.0361], ["H", "4e", 0.0241, 0.7084, 0.7845], ["H", "4e", 0.1728, 0.7306, 0.0121], ["H", "4e", 0.2297, -0.0341, 0.4553], ["H", "4e", 0.183, 0.1226, 0.5894], ["H", "4e", 0.3059, 0.0887, 0.3309], ["H", "4e", 0.3282, 0.6106, 0.6414], ["H", "4e", 0.3287, 0.6085, 0.8295], ["H", "4e", 0.3779, 0.1674, 0.6094], ["H", "4e", 0.2847, 0.1186, 0.8258], ["H", "4e", 0.3488, 0.7394, 0.8102], ["H", "4e", 0.364, 0.2194, 0.3384], ["H", "4e", 0.4297, 0.6217, 0.1562], ["H", "4e", 0.5085, 0.6114, 0.5665], ["B", "4e", 0.0184, 0.538, 0.7565], ["B", "4e", 0.1742, 0.6117, 0.4237], ["B", "4e", 0.2181, 0.5729, 0.2053], ["O", "4e", -0.0054, 0.6536, 0.7071], ["O", "4e", 0.0262, 0.5311, 0.3682], ["O", "4e", 0.1029, 0.016, 0.6714], ["O", "4e", 0.0908, 0.7153, 0.4455], ["O", "4e", 0.2066, 0.5162, 0.8562], ["O", "4e", 0.2452, 0.1818, 0.5603], ["O", "4e", 0.2587, 0.6339, 0.3243], ["O", "4e", 0.2961, 0.599, 0.1133], ["O", "4e", 0.3135, 0.5669, 0.5551], ["O", "4e", 0.3658, 0.1463, 0.2916], ["O", "4e", 0.3731, 0.1506, 0.9135], ["O", "4e", 0.4009, 0.6654, 0.8017]], "relaxed_in": "PBEsol", "starting_structure": "one from the Crystallography Open Database (Clark, Acta Crystallographica, 1959, doi:10.1107/S0365110X59000457), to which we added H by geometry"}, "values": {"bulk_modulus_in_GPa": 36, "shear_modulus_in_GPa": 21, "Young's_modulus_in_GPa": 53}, "notes_on_the_results": {"notes": ["Elastic constants in GPa (atoms relaxed under strains of about 1%, x along a and y in the plane of a and b): C₁₁ = 73.6, C₁₂ = 20.0, C₁₃ = 21.6, C₂₂ = 65.2, C₂₃ = 20.9, C₃₃ = 65.2, C₄₄ = 23.9, C₅₅ = 17.0, C₆₆ = 19.6, C₁₅ = 0.8, C₂₅ = −2.2, C₃₅ = −9.0, C₄₆ = −2.9.", "A polycrystal, by Hill's mean: bulk modulus 36.1 GPa, shear modulus 20.9 GPa, Young's modulus 52.5 GPa, Poisson's ratio 0.26."]}, "run_times": {"this_calculation": ["Our DFT code, PBEsol relaxation in a fixed cell for the elastic constants, 9 runs (116 atoms, 20 k-points): from 14 s (2 steps) to 1.9 min (7 steps) on 16 vCPUs, summing to 12 min."]}}